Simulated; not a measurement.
{"formula": "HfSnSi2O7", "space_group": "C2", "property": "point defect", "of": {"defect": "Hf on Si's site"}, "method": {"name": "r²SCAN supercell at one k-point, searched from several starting structures in PBEsol, relaxed in VASP, given its energies by single points in our DFT code, corrected for its size, and set against HSE06's band edges", "program": "VASP 6.6.1 for the supercells' structures, with our DFT code for their energies, our DFT code for the band edges and the permittivity, and pydefect 0.10.1 for the correction", "known_error": "This sort of defect wasn't checked systematically, but donors' levels deeper than 0.1 eV were 0.4 eV from measured ones on average, and anion vacancies' 0.6 eV; formation energies were 0.5 eV off for Schottky and Frenkel pairs, nearly all in halides, and a like calculation of neutral oxygen vacancies was 0.8 eV off. All those tests but the oxygen vacancies' had VASP's energies for the supercells, and not our DFT code's. The cells weren't relaxed again in our DFT code, which would usually change the energies only slightly."}, "notes": ["Charges from +2 to −2 were calculated, in a supercell of 88 atoms whose images lie 10.6 Å apart. There, at one mean-value k-point, away from Γ, VASP relaxed 19 defect structures with PBEsol, and then, with r²SCAN, the best at each charge that the defect held. A relaxation stops, often at its first step in the second functional, once it is predicted to gain under 4 meV more in the first or 8 meV in the second, and that gain is counted. One that runs out of steps may have up to 50 meV left. The size correction (after Kumagai and Oba) uses a static permittivity of 11 to 68 by axis.", "Where Hf has a partly filled d or f shell, its levels are less sure, since r²SCAN misplaces such a shell.", "The remaining notes are on the crystal's structure and ground state.", "The gap in r²SCAN is typically 20 to 30% too narrow, by our tests."], "caution": "Some of these results are doubtful; see the notes after them.", "values": {"host_band_gap_eV": 4.16, "stable_charges": [0, -2], "further_charges_may_be_stable": true, "transition_levels": [{"charges": "0/-2", "above_valence_band_eV": 3.02, "below_conduction_band_eV": 1.14}], "formation_energy_with_fermi_level_at_valence_band_top_eV": {"0": 1.54, "-1": 4.62, "-2": 7.59}, "formation_energy_with_fermi_level_in_mid_gap_eV": 1.54, "growth_for_these_energies": {"favours_the_defect": "most", "chemical_potentials_from_elements_at_0_K_eV": {"Hf": -6.04, "Si": -3.46}, "in_equilibrium_with": ["the phases into which the crystal would decompose, in its place", "solid SiO₂ from the Materials Project", "solid HfSiO₄ from the Materials Project"]}}, "structure": {"cell": {"a": 7.013, "b": 8.667, "c": 4.661, "beta": 100.49}, "sites": [["Hf", "2a", 0, 0, 0], ["Sn", "2a", 0, 0.3931, 0], ["Si", "4c", 0.2111, 0.6812, 0.428], ["O", "2b", 0, 0.6268, 0.5], ["O", "4c", 0.1373, 0.1926, 0.2632], ["O", "4c", 0.1808, 0.8404, 0.2381], ["O", "4c", 0.2081, 0.0447, 0.7575]], "relaxed_in": "r²SCAN", "starting_structure": "a calculated one from the Open Quantum Materials Database"}, "ground_state": {"method": "r²SCAN", "program": "our DFT code", "energy_above_hull_meV_per_atom": 97, "magnetic_order": "none"}, "notes_on_the_results": {"notes": ["Aligned by the mean electrostatic potential, HSE06's valence-band top lies 0.46 eV below r²SCAN's, and its conduction-band bottom 0.28 eV above r²SCAN's, whose gap is 3.42 eV with the supercell's settings. These values leave out spin–orbit coupling, which narrows the ground state's gap by 0.04 eV. Unless it is said below, a deep level stays put while those edges move, so its depth changes by that edge's shift.", "The formation energies and levels are from single points in our DFT code with r²SCAN, at the same k-point, on the structures that VASP relaxed: the perfect cell's and the defect's at charges of +2, +1, 0, −1 and −2, and also as the trapped hole distorts it. The elements' energies are our DFT code's too, as the chemical potentials are. The structures, the spins, the orbitals that decide which states count and the relaxation that follows a capture are VASP's. So are r²SCAN's own gap and band edges above, and the energy by which the perfect crystal traps a carrier, which therefore compares only roughly with the energies here.", "The level (0/−2) takes more than one electron at once, but there the charge −1 lies 0.05 eV higher, so near that a negative U isn't shown.", "At a charge of 0, it has 4 O at 1.91 to 1.95 Å, where Si had 4 O at 1.63 Å. At a charge of +2, it has 4 O at 1.90 to 1.96 Å, where Si had 4 O at 1.63 Å. At a charge of −2, it has 4 O at 1.93 to 1.98 Å, where Si had 4 O at 1.63 Å, and lies 0.5 Å off the site, and 2 Sn atoms have moved 0.7 to 0.9 Å off their sites. At a charge of +1 the defect has the localised hole. 50% of its orbital is on one Sn, with 25% in all on three O nearby. The Sn's 3 bonds to O, of 2.19 to 2.30 Å, shorten by between 0.09 and 0.19 Å. The Sn moves 0.33 Å relative to those neighbours.", "These energies put the crystal 97 meV per atom above its competing phases of other formulas, so it is taken as level with them, which narrows the chemical potentials' range or fixes them.", "The following capture's numbers are only for information, and aren't settled, since the energy of one of its two charges isn't. At a charge of +1 the defect can capture an electron from the conduction-band bottom, which frees 2.87 eV. The atoms then move, by 5.2 amu^½ Å in mass-weighted distance, and give 1.24 eV to phonons, so the emission peaks at 1.63 eV. Of that relaxation, 0.39 eV is the correction for the cell's size, mostly for the ions' polarisation beyond it. The motion and its forces are only those within the cell. By the forces that set off that motion, the phonons' mean energy is 67 meV, and so the Huang–Rhys factor is 19. That makes the band 0.68 eV wide at half its height in the cold, and 0.73 eV at 300 K. The two states' parabolas cross 0.54 eV up, which is the classical barrier to capture without light. Any error in HSE06's gap passes into these energies.", "A hole traps itself beside it by 1.22 eV, and in the perfect crystal by 1.29 eV, both by VASP, so the defect hardly binds it, and the energy and levels at a charge of +1 aren't counted. Whether a charge more positive than 0 is stable isn't known, since that turns on an energy that this method can't give.", "A localised carrier's energy is from an orbital of the distorted cell without it, and moves with its band edge from r²SCAN to HSE06.", "O₂ is taken as no richer than at 1000 K and 1 bar, and all else is at 0 K. With the Fermi level less than 0.37 eV below the conduction-band bottom its energy is below zero, so it would form until it had pushed the Fermi level back. No growth is in equilibrium with so unstable a crystal. Its own atoms' chemical potentials are on average 0.10 eV higher than those that are used, and one element's may be many times that, which would shift the formation energies, but not the levels. The supercell's shape and volume were held, and the strain around this Hf reaches its images, so the formation energies may be too high or too low.", "By this method, the last electron at a charge of −2 is bound hardly more deeply, if at all, than one that traps itself in the perfect crystal, which gains 1.31 eV with its self-interaction avoided. So it may belong or pass to the host, and that charge may not be stable. Each charge's spin was chosen at a k-point that splits degenerate levels, and in PBEsol unless another came close there, so a higher one may be the true one. An electron that might trap itself beside it wasn't sought. This Hf has no valence electron left to give once the defect's charge is 0, so at +2 the further holes are on the host's atoms. Only the nearest neighbours are listed, so longer bonds may be left out. HSE06 often makes so wide a gap too narrow, by a few tenths of an eV or, in the widest, by over 2 eV, so levels may lie further from one edge or both than is given, and one just inside the true gap may be missed. The edges' error also passes into the formation energies of charged states, and of those with a shallow or localised carrier.", "At one or more charges, the potentials at the distant atoms, on which the correction for the supercell's size is aligned, disagree among themselves. So that correction is unusually uncertain there, and the values that it's likeliest to spoil aren't given."]}, "run_times": {"this_property": ["Our DFT code, r²SCAN single point (11 atoms, 75 k-points): 14 s on 4 vCPUs (Intel Xeon).", "Our DFT code, HSE06 single point (11 atoms, 36 k-points): 23 s on 16 vCPUs (AMD EPYC).", "Our DFT code, r²SCAN single point with band energies (11 atoms, 196 k-points, bands at 4 k-points): 20 s on 4 vCPUs (Intel Xeon).", "Our DFT code, r²SCAN DFPT Γ-point phonons, permittivity and Born charges with their ground state (11 atoms, 75 k-points, further k-points of its own for the field's response): 23 s on 16 vCPUs (AMD EPYC).", "pydefect, finite-size charge corrections, 33 runs: 2 to 4 s each on 4 vCPUs, summing to 93 s.", "Our DFT code, r²SCAN single point, 7 runs (88 atoms, 1 k-point): from 17 s (charged cell) to 82 s on 4 vCPUs (Intel Xeon), summing to 4.4 min.", "Our DFT code, r²SCAN single point with band energies (11 atoms, 196 k-points, bands at 18 k-points): 15 s on 4 vCPUs (Intel Xeon).", "Its runs, timed or not, include those on the perfect crystal, and any on an element, but not those behind its hull of competing phases."]}}